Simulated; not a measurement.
{"formula": "Ta2AlC", "space_group": "P6_3/mmc", "property": "relaxed structure and ground state", "method": {"name": "SCAN", "program": "VASP 6.6.1", "in_general": "The crystal is relaxed with density functional theory in VASP, a plane-wave PAW code, using SCAN, a meta-GGA functional, with spin. DFT starts from a learned potential's guess (PET-MAD or PET-OMat) where that lies near the starting structure, and from the starting structure too where the guess goes far. A few collinear magnetic orders are tried wherever a moment survives, and the relaxation keeps the starting symmetry unless such an order lowers it. All this is at 0 K, for perfectly ordered crystals, without zero-point energy, spin–orbit coupling, a Hubbard U or long-range dispersion forces. VASP gives the energies, forces and stresses, and our own optimiser moves the atoms and the cell, with the stress corrected for the finite cutoff."}, "structure": {"cell": {"a": 3.062, "c": 13.857}, "sites": [["Ta", "4f", "1/3", "2/3", 0.5902], ["Al", "2c", "1/3", "2/3", 0.25], ["C", "2a", 0, 0, 0]], "relaxed_in": "SCAN", "starting_structure": "a calculated one from the Materials Project", "before_relaxation": {"space_group": "P6_3/mmc", "cell": {"a": 3.08, "c": 13.933}, "sites": [["Ta", "4f", "1/3", "2/3", 0.5899], ["Al", "2c", "1/3", "2/3", 0.25], ["C", "2a", 0, 0, 0]]}}, "values": {"volume_Å3_per_atom": 14.06, "density_g_per_cm3": 11.83, "formation_energy_eV_per_atom": -0.534, "band_gap_eV": 0.0, "magnetic_order": "none"}, "notes_on_the_results": {"notes": ["Relaxed Ta₂AlC: space group P6_3/mmc, 8 atoms in the primitive cell, 14.06 Å³ per atom, 11.83 g/cm³", "Neighbours: Ta has 3 C at 2.17 Å, 3 Al at 2.83 Å and 9 Ta at 3.06 Å. Al has 6 Ta at 2.83 Å and 6 Al at 3.06 Å [anticuboctahedron]. C has 6 Ta at 2.17 Å [CTa₆ octahedron].", "Formation energy: −0.534 eV per atom, from bcc Ta (space group Im-3m), fcc Al (space group Fm-3m) and graphite (space group P6_3/mmc).", "Magnetism: no moments. No lower state came from starting with parallel spins.", "Band gap (SCAN): none, so it is a metal. The density of states at the Fermi level, averaged over about 0.1 eV, is 0.32 per eV per atom."]}, "run_times": {"this_calculation": ["VASP, SCAN single point, 4 runs (8 atoms): from 63 s (300 k-points, light settings) to 2.4 min (300 k-points, spin-polarised, light settings) on 4 vCPUs (Intel Xeon), summing to 6.7 min.", "The learned potential PET-OMat, finite-difference Hessian to precondition DFT's relaxation, 2 runs (8 atoms): 10 to 11 s each on 4 vCPUs (Intel Xeon).", "VASP, SCAN relaxation (8 atoms, 300 k-points, 4 steps): 6.5 min on 4 vCPUs (Intel Xeon).", "VASP, SCAN relaxation (8 atoms, 507 k-points, 4 steps): 4.2 min on 16 vCPUs (AMD EPYC).", "VASP, SCAN single point with band energies (8 atoms, 507 k-points, bands at 114 k-points): 5.2 min on 4 vCPUs (Intel Xeon).", "Together these used 2.4 vCPU-hours."]}}